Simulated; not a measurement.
{"formula": "BeSeO3", "space_group": "Pbca", "property": "band gap", "method": {"name": "HSE06, without phonons or spin–orbit coupling, but for the values that name the coupling", "program": "dft"}, "notes": ["HSE06's band edges were sought on its k-mesh, at points where the ground state's bands lie at or near their edges, and where its own levels pointed to a narrower gap. So a place that symmetry doesn't fix is usually taken from those bands, and is only rough.", "Coordinates of k are in the reciprocal axes of the conventional cell."], "structure": {"cell": {"a": 6.825, "b": 6.922, "c": 10.215}, "sites": [["Be", "8c", 0.0888, 0.0808, 0.0862], ["Se", "8c", 0.0315, 0.1387, 0.3566], ["O", "8c", 0.0154, 0.7063, 0.3001], ["O", "8c", 0.02, 0.1373, 0.9353], ["O", "8c", 0.1827, 0.5427, 0.0964]], "relaxed_in": "r²SCAN", "starting_structure": "a guess, made by putting other elements into another crystal's structure, and relaxing or resizing it with learned potentials"}, "values": {"band_gap_eV": 6.18, "gap_type": "indirect", "valence_top_at": "near k = (0.44, 0.42, 0)", "conduction_bottom_at": "Γ", "least_direct_gap_eV": 6.31, "least_direct_gap_at": "Γ", "band_gap_with_spin_orbit_eV": 6.17}, "ground_state": {"method": "r²SCAN", "program": "dft", "energy_above_hull_meV_per_atom": 0, "band_gap_eV": 5.09, "magnetic_order": "none"}, "notes_on_the_results": {"notes": ["The gap with spin–orbit coupling is HSE06's, less the 0.01 eV that the coupling takes from the gap in r²SCAN on this structure."], "on_the_method": {"known_error": "In our tests on 19 crystals other than halides to which it gave over 6 eV, HSE06 missed the measured gap, mostly an edge of absorption, by 0.65 eV on average, and was usually too narrow."}}, "run_times": {"this_property": ["HSE06 single point with band energies (40 atoms, 18 k-points, bands at 8 k-points): 55 s on 16 vCPUs (Intel Xeon).", "r²SCAN+SOC single point with band energies (40 atoms, 24 k-points, with a search for the band edges over many further k-points): 17 s on 16 vCPUs (AMD EPYC).", "Together these used 19 vCPU-minutes.", "Of these, the runs added for a study of the band edges with spin–orbit coupling (methods run: r²SCAN+SOC) used 4.5 vCPU-minutes.", "A calculation may also rest on runs that weren't added for it."]}}